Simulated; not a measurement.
{"formula": "MgZrO3", "space_group": "R-3", "property": "phonon spectrum", "method": {"name": "harmonic phonons by finite displacements in r²SCAN", "program": "The DFT code for the forces and phonopy 4.13 for the interpolation, with our own scripts for the force constants and sums", "known_error": "In our tests of r²SCAN on insulators without moments, the highest optical frequency at Γ, without any longitudinal shift, was typically 1.3% from the measured one (91 crystals) and the entropy at 298 K 1.2% (62), with nine in ten within about 6 and 4%, but one soft polar mode was 30% too low."}, "notes": ["The force constants are from frozen waves at 4 distinct wavevectors, on a superlattice that is at least 10 Å across.", "The LO–TO splitting is from Born charges and ε∞ found by perturbation theory with r²SCAN.", "The optical frequencies at Γ are without the shift of the longitudinal modes.", "The sums over the modes are given whether or not the crystal survives to each temperature, and leave out anharmonicity and thermal expansion.", "An instability between the calculated wavevectors could be missed, as could a weak one to a uniform strain.", "The Debye temperature is that of a Debye spectrum with the same mean frequency, and can lie far from the usual one, which rests on the sound waves.", "The dispersion's lines are in the reciprocal axes of the conventional cell, and run from Γ up to the wave that doubles the primitive cell. A point with * is interpolated, which is least sure for the lowest branches, and can make a real mode imaginary. At ζ = 0 the longitudinal modes have their shift for that direction.", "Wavevectors q are in the reciprocal axes of the conventional cell.", "The remaining notes are on the crystal's structure and ground state.", "The gap in r²SCAN is typically 20 to 30% too narrow, by our tests."], "caution": "The crystal's structure or ground state is in some doubt; see the notes after the results.", "values": {"has_imaginary_modes": false, "highest_frequency_cm-1": 738, "optical_frequencies_at_gamma_cm-1": [176, 245, 245, 261, 261, 269, 269, 284, 295, 310, 310, 330, 330, 359, 371, 420, 420, 429, 429, 452, 475, 510, 510, 593, 593, 657, 662], "highest_longitudinal_frequency_at_gamma_cm-1": 738, "frequencies_at_zone_boundary_cm-1": {"q = (0, 1/2, 1)": [100, 138, 140, 190, 197, 218, 238, 250, 251, 272, 276, 299, 308, 310, 336, 345, 365, 378, 392, 417, 435, 441, 486, 510, 552, 554, 600, 636, 681, 699], "q = (1/2, 0, 1/2)": [102, 125, 127, 158, 210, 213, 258, 262, 263, 291, 291, 298, 305, 310, 327, 348, 349, 371, 416, 419, 425, 454, 459, 481, 543, 546, 620, 645, 692, 707], "q = (0, 0, 3/2)": [104, 104, 136, 183, 188, 188, 277, 277, 278, 284, 299, 299, 329, 329, 335, 336, 336, 374, 374, 431, 450, 450, 499, 533, 533, 574, 574, 602, 665, 705]}, "dispersion_cm-1": {"(ζ, 0, 0)": {"ζ = 0": [0, 0, 0, 176, 245, 252, 261, 261, 269, 269, 284, 295, 310, 330, 330, 359, 371, 374, 420, 429, 429, 452, 469, 475, 510, 593, 593, 657, 662, 738], "ζ = 3/4*": [90, 122, 138, 157, 213, 218, 242, 265, 278, 291, 293, 295, 303, 321, 322, 347, 359, 365, 402, 432, 437, 452, 487, 503, 535, 554, 602, 628, 676, 705], "ζ = 3/2": [100, 138, 140, 190, 197, 218, 238, 250, 251, 272, 276, 299, 308, 310, 336, 345, 365, 378, 392, 417, 435, 441, 486, 510, 552, 554, 600, 636, 681, 699]}, "(ζ, ζ, 0)": {"ζ = 0": [0, 0, 0, 176, 245, 252, 261, 261, 269, 269, 284, 295, 310, 330, 330, 359, 371, 374, 420, 429, 429, 452, 469, 475, 510, 593, 593, 657, 662, 738], "ζ = 1/3*": [102, 129, 139, 181, 184, 210, 236, 260, 263, 278, 295, 303, 318, 325, 329, 335, 364, 379, 393, 399, 431, 450, 458, 492, 543, 558, 623, 638, 694, 696], "ζ = 1/2": [100, 138, 140, 190, 197, 218, 238, 250, 251, 272, 276, 299, 308, 310, 336, 345, 365, 378, 392, 417, 435, 441, 486, 510, 552, 554, 600, 636, 681, 699]}, "(0, 0, ζ)": {"ζ = 0": [0, 0, 0, 176, 245, 245, 261, 261, 269, 269, 295, 310, 310, 330, 330, 346, 371, 394, 420, 420, 429, 429, 475, 510, 510, 593, 593, 621, 662, 697], "ζ = 3/4*": [70, 70, 120, 159, 210, 210, 271, 271, 285, 296, 296, 309, 309, 319, 337, 337, 344, 392, 392, 420, 445, 445, 489, 520, 520, 586, 586, 609, 665, 701], "ζ = 3/2": [104, 104, 136, 183, 188, 188, 277, 277, 278, 284, 299, 299, 329, 329, 335, 336, 336, 374, 374, 431, 450, 450, 499, 533, 533, 574, 574, 602, 665, 705]}}, "density_of_states": {"bin_width_cm-1": 40, "percent_of_modes": [0, 1, 4, 5, 4, 6, 10, 14, 10, 7, 7, 7, 4, 5, 3, 4, 3, 5, 0]}, "mean_frequency_cm-1": 367, "mean_frequency_by_element_cm-1": {"Mg": 298, "Zr": 235, "O": 434}, "debye_temperature_of_the_mean_frequency_K": 704, "widest_gap_cm-1": 0, "zero_point_energy_meV_per_atom": 68.3, "vibrational_free_energy_meV_per_atom": {"50 K": 68, "100 K": 67, "200 K": 61, "298 K": 47, "600 K": -32, "1000 K": -192}, "vibrational_entropy_J_per_K_mol_atoms": {"50 K": 0.6, "100 K": 3.0, "200 K": 10.2, "298 K": 17.0, "600 K": 32.0, "1000 K": 44.1}, "isochoric_heat_capacity_J_per_K_mol_atoms": {"50 K": 1.6, "100 K": 6.3, "200 K": 14.7, "298 K": 19.0, "600 K": 23.2, "1000 K": 24.3}, "isochoric_specific_heat_at_298_K_J_per_g_K": 0.581, "mean_on_site_force_constant_N_per_m": {"Mg": 139, "Zr": 407, "O": 199}, "rms_displacement_along_one_axis_at_298_K_Å": {"Mg": 0.075, "Zr": 0.062, "O": 0.074}, "rms_displacement_along_one_axis_at_0_K_Å": {"Mg": 0.051, "Zr": 0.033, "O": 0.054}, "rms_displacement_by_axis_at_298_K_Å": {"Mg": {"c": 0.075, "perpendicular to c": 0.075}, "Zr": {"c": 0.064, "perpendicular to c": 0.061}, "O": {"c": 0.077, "perpendicular to c": 0.073}}}, "structure": {"cell": {"a": 5.335, "c": 14.124}, "sites": [["Mg", "6c", 0, 0, 0.1456], ["Zr", "6c", 0, 0, 0.3588], ["O", "18f", 0.0034, 0.3013, 0.251]], "relaxed_in": "r²SCAN", "starting_structure": "a calculated one from the Alexandria database"}, "ground_state": {"method": "r²SCAN", "program": "dft", "energy_above_hull_meV_per_atom": 70, "magnetic_order": "none"}, "notes_on_the_results": {"notes": ["The zone's boundary is listed only where a wave doubles the cell. The softest mode there has 84% of its kinetic energy on Zr and 14% on O, and moves the atoms mostly perpendicular to c. Zr moves furthest.", "The spectrum has no gap wider than 6 cm⁻¹.", "The remaining notes are on the crystal's structure and ground state.", "Another structure of this formula, one from Alexandria in space group R3c, lies 23 meV per atom below the crystal."]}, "run_times": {"this_property": ["r²SCAN single point, 48 runs: from 6 s (10 atoms, 128 k-points) to 32 s (20 atoms, 64 k-points) on 4 vCPUs (AMD EPYC), summing to 18 min.", "r²SCAN DFPT permittivity and Born charges with their ground state (10 atoms, 98 k-points, further k-points of its own for the field's response): 9 s on 16 vCPUs (AMD EPYC).", "phonopy, phonon spectrum and thermal properties from given force constants (10 atoms): 5 s on 4 vCPUs (Intel Xeon).", "phonopy, phonon density of states from given force constants (10 atoms): 3 s on 4 vCPUs (Intel Xeon).", "phonopy, phonon dispersion from given force constants (10 atoms): 1 s on 4 vCPUs (Intel Xeon).", "Together these used 76 vCPU-minutes."]}}